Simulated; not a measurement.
{"formula": "MnPdAsO6", "space_group": "C2/c", "property": "electric field gradients and quadrupole couplings", "method": {"name": "r²SCAN+U (U = 1.7 eV on Mn)", "program": "dft", "known_error": "In our tests on 74 crystals, none a known magnet or with a U, 83 quadrupole couplings lay typically 10% from the measured ones, but small ones can be far off, and in four salts with nearly degenerate d orbitals Fe's Mössbauer splittings were mostly 1.6 to 3 times too large."}, "notes": ["The gradients are for atoms at rest. Vzz is the tensor's principal value of largest size. A coupling is the size of eQVzz/h, for the isotope's tabulated quadrupole moment Q (Stone, IAEA, INDC(NDS)-0833, 2021). A site's number counts its element's sites in the structure's order.", "The gradients are those of the magnetic state, whose order, uneven filling of the orbitals or slight distortion can give a site a gradient or an asymmetry that the structure's symmetry forbids. Where it makes a site's atoms differ, the largest is given. An NQR line leaves out the hyperfine field of that order, which would split it.", "The remaining notes are on the crystal's structure and ground state.", "In our tests on oxides, the gap in r²SCAN with a U missed measured ones by 0.5 eV on average, and was about as often too wide as too narrow.", "r²SCAN+U can choose the wrong magnetic order, or give one to a crystal that really has none.", "With a U, an order of the d orbitals can distort a crystal far more than it really does."], "caution": "The crystal's structure or ground state is in some doubt; see the notes after the results.", "values": {"sites": {"Mn": {"Vzz_1e21_V_per_m2": -4.76, "asymmetry": 0.76, "isotope": "55Mn", "quadrupole_coupling_size_MHz": 38.0, "highest_NQR_line_MHz": 10.5}, "Pd": {"Vzz_1e21_V_per_m2": null}, "As": {"Vzz_1e21_V_per_m2": -7.02, "asymmetry": 0.27, "Vzz_axis": "towards a neighbouring O", "isotope": "75As", "quadrupole_coupling_size_MHz": 52.8, "highest_NQR_line_MHz": 26.7}, "O1": {"Vzz_1e21_V_per_m2": -15.0, "asymmetry": 0.08, "isotope": "17O", "quadrupole_coupling_size_MHz": 9.29, "highest_NQR_line_MHz": 2.78}, "O2": {"Vzz_1e21_V_per_m2": -15.3, "asymmetry": 0.09, "isotope": "17O", "quadrupole_coupling_size_MHz": 9.44, "highest_NQR_line_MHz": 2.83}, "O3": {"Vzz_1e21_V_per_m2": -16.2, "asymmetry": 0.24, "isotope": "17O", "quadrupole_coupling_size_MHz": 10.0, "highest_NQR_line_MHz": 2.97}}}, "structure": {"cell": {"a": 4.851, "b": 8.623, "c": 8.713, "beta": 92.65}, "sites": [["Mn", "4a", 0, 0, 0], ["Pd", "4e", 0, 0.3437, 0.25], ["As", "4e", 0, 0.6777, 0.25], ["O", "8f", 0.1606, 0.4809, 0.871], ["O", "8f", 0.165, 0.1705, 0.8709], ["O", "8f", 0.2004, 0.179, 0.3646]], "relaxed_in": "r²SCAN+U (U = 1.7 eV on Mn)", "starting_structure": "a calculated one from the Alexandria database"}, "ground_state": {"method": "r²SCAN+U", "program": "dft", "energy_above_hull_meV_per_atom": 46, "magnetic_order": "ferromagnetic"}, "notes_on_the_results": {"notes": ["In 10²¹ V/m², Vzz comes out as −2.86 (asymmetry 0.61) at Pd. That isn't given as a value, since it's what is left of large parts that cancel, on which our codes have disagreed.", "By Löwdin's projections, As's p orbital along the axis of Vzz holds 0.67 electrons, and the two across it 0.66 each on average. These counts move charge from anions to cations, so they compare only between sites with like neighbours, and to about 0.03 electron. In our tests an imbalance of under 0.2 electron followed the gradient poorly.", "The remaining notes are on the crystal's structure and ground state.", "The crystal's relaxation began in space group P-31c with 18 atoms in the primitive cell, and didn't keep that symmetry.", "The electrons with a U may settle in several states, and this is the lowest that a search found in this cell."]}, "run_times": {"this_property": ["r²SCAN+U single point with electric field gradients (18 atoms, 256 k-points, spin-polarised): 28 s on 16 vCPUs (AMD EPYC).", "r²SCAN+U single point (18 atoms, 256 k-points, spin-polarised): 44 s on 16 vCPUs (AMD EPYC).", "Together these used 19 vCPU-minutes."]}}